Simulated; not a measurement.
{"formula": "RbPbScCl6", "space_group": "P-31c", "property": "refractive index and optical absorption", "method": {"name": "r²SCAN with spin–orbit coupling, by independent particles, with the shift that would give HSE06's gap without the coupling, and without excitons, local fields or phonons", "program": "dft", "known_error": "In our tests it missed 15 measured gaps of compounds of Tl, Pb or Bi by 0.4 eV on average, mostly too low, and eight refractive indices were 4% too high."}, "notes": ["Each transition is smeared by 0.1 eV, which limits how well an onset is placed.", "In our tests on five halides of Tl or Pb, HSE06's gap with the coupling was 0.4 to 1.0 eV narrower than the measured one.", "The remaining notes are on the crystal's structure and ground state.", "The gap of a halide in r²SCAN+rVV10 is typically 25 to 35% too narrow, by our tests.", "With spin–orbit coupling a gap in r²SCAN+rVV10 is usually too narrow, so it needn't be nearer the real one than the gap without."], "structure": {"cell": {"a": 7.131, "c": 13.092}, "sites": [["Rb", "2b", 0, 0, 0], ["Pb", "2c", "1/3", "2/3", 0.25], ["Sc", "2d", "2/3", "1/3", 0.25], ["Cl", "12i", 0.0404, 0.3928, 0.6383]], "relaxed_in": "r²SCAN+rVV10", "starting_structure": "a calculated one from the Alexandria database"}, "values": {"refractive_index_at_long_wavelengths": 1.77, "electronic_permittivity": 3.14, "refractive_index_at_589_nm": 1.82, "refractive_index_at_589_nm_by_polarisation": {"across c": 1.84, "along c": 1.76}, "birefringence_at_long_wavelengths": 0.068, "birefringence_at_589_nm": 0.08, "abbe_number": 24, "onset_of_direct_absorption_at_1_per_μm_eV": 4.83, "onset_above_band_gap_eV": 0.0, "onset_of_direct_absorption_at_10_per_μm_eV": 4.83, "direct_absorption_at_589_nm_per_μm": 0, "efficiency_of_an_ideal_solar_cell_0.5_μm_thick_by_direct_absorption_percent": 0.0}, "ground_state": {"method": "r²SCAN+rVV10", "program": "dft", "energy_above_hull_meV_per_atom": 46, "magnetic_order": "none"}, "notes_on_the_results": {"notes": ["Every transition is moved up by 0.98 eV, which without the coupling would make the least direct gap 5.04 eV, as in HSE06. The coupling narrows r²SCAN's least direct gap by 0.21 eV, to 3.85 eV, which the shift makes 4.83 eV. It narrows r²SCAN's band gap by 0.20 eV, and the same change turns the 5.03 eV in HSE06 into 4.83 eV.", "Up to 12 eV, the mean ε₂, smoothed by 0.1 eV, has peaks of 3.7 at 5.0 eV, 3.7 at 6.3 eV, 3.7 at 7.1 eV and 3.6 at 8.4 eV.", "Without the coupling, by the same functional and shift, absorption would reach 1 per μm at 5.04 eV, which is 0.01 eV above its band gap of 5.03 eV; the index at 589 nm would be 1.80; the Abbe number would be 26.9; a film's efficiency would be 0.0%.", "HSE06's own gap with the coupling is 4.57 eV, where this spectrum takes 4.83."]}, "run_times": {"this_property": ["r²SCAN single point, 2 runs (18 atoms): 16 s (32 k-points) and 21 s (75 k-points) on 4 vCPUs (Intel Xeon).", "r²SCAN single point with band energies, 3 runs (18 atoms, 32 k-points): from 7 s (bands at 21 k-points) to 14 s (bands at 26 k-points) on 16 vCPUs, summing to 29 s.", "HSE06 single point with band energies (18 atoms, 12 k-points, bands at 5 k-points): 19 s on 16 vCPUs (AMD EPYC).", "r²SCAN+SOC single point with band energies (18 atoms, 32 k-points, with a search for the band edges over many further k-points): 14 s on 16 vCPUs (AMD EPYC).", "r²SCAN+SOC single point with independent-particle optics (18 atoms, 48 k-points, 1,296-point k-mesh for the optics, 372 bands): 9.3 min on 16 vCPUs (AMD EPYC).", "r²SCAN single point with independent-particle optics (18 atoms, 48 k-points, 1,296-point k-mesh for the optics, 186 bands): 3.5 min on 16 vCPUs (Intel Xeon).", "r²SCAN single point with independent-particle optics (18 atoms, 48 k-points, 186 bands, k·p interpolation between the k-points): 1.9 min on 4 vCPUs (Intel Xeon).", "Together these used 3.9 vCPU-hours."]}}